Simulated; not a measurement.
{"formula": "Cs3PdAu2Br9", "space_group": "P-3m1", "property": "orbital make-up of the electronic states", "method": {"name": "r²SCAN+rVV10, with Löwdin's projections of the states", "program": "our DFT code", "known_error": "In our tests on 61 crystals, our DFT code and VASP agreed within 0.05 eV on a centre and 1 point on a share nine times in ten, but another choice of orbitals often changes a share by 10 to 60% of itself, and typically moves a centre by 0.1 eV, or by 0.3 for an early metal's d and 0.7 for a metal's p."}, "notes": ["Our DFT code projects the states on free atoms' orbitals, made orthogonal by Löwdin's method, and our own script averages over energy, so counts and shares are approximate.", "A shell's centre is the mean energy of the middle 80% of its filled states, over all its element's atoms, and its marks are the means around their 10% and 90% points. Its count includes its share of the bonds, so a formally empty shell has one too.", "Energies are from the Fermi level, and states are counted down to −12 eV, or −17 for Cs 5p and Br 4p. A shell may have gaps between its marks, so its centre is a mean and needn't be a level. Weight in a distant band can pull a mark far out, and the centre too.", "Densities of states are of both spins, and are converged to about 5%, except beside narrow peaks and in dips. Those at the Fermi level are averaged over about 0.1 eV, so beside a steep edge they take in its tail.", "The empty d shell of Cs isn't projected on, though those of Ca, Sr and Ba are. So the other atoms' figures take in part of that weight, and can read up to about a fifth higher than they would beside one of those three.", "The rest of the states lies in shells that aren't named, such as most elements' outer s, or in no orbital, as between the atoms. Most metals' empty p shells aren't projected on, so their neighbours' counts and shares take in part of that weight.", "These states are calculated without spin–orbit coupling, which would split Au 5d, Br 4p and Cs 5p."], "caution": "The crystal's structure or ground state is in some doubt; see the notes after the results.", "values": {"filled_shells": {"Cs 5p": {"electrons_per_atom": 6.0, "centre_eV": -7.46, "lower_mark_eV": -7.6, "upper_mark_eV": -7.2}, "Pd 4d": {"electrons_per_atom": 8.8, "centre_eV": -2.53, "lower_mark_eV": -4.5, "upper_mark_eV": -1.1}, "Au 5d": {"electrons_per_atom": 9.5, "centre_eV": -3.67, "lower_mark_eV": -5.3, "upper_mark_eV": -1.6}, "Br 4p": {"electrons_per_atom": 5.5, "centre_eV": -2.56, "lower_mark_eV": -5.1, "upper_mark_eV": -1.2}}, "states_at_the_fermi_level_per_eV_per_atom": 0.22, "mean_states_per_eV_per_atom_in_ranges_from_the_fermi_level": {"−1.5 to 0 eV": 0.71, "−0.3 to 0 eV": 0.23, "0 to 0.3 eV": 0.2, "0 to 1.5 eV": 0.18}, "shares_at_the_fermi_level_percent": {"Br 4p": 55, "Au 5d": 21, "Pd 4d": 16, "the rest": 7}, "states_at_the_fermi_level_per_eV_per_atom_of_its_element": {"Pd 4d": 0.53, "Au 5d": 0.35, "Br 4p": 0.2}}, "structure": {"cell": {"a": 7.528, "c": 9.198}, "sites": [["Cs", "1a", 0, 0, 0], ["Cs", "2d", "1/3", "2/3", 0.3326], ["Pd", "1b", 0, 0, 0.5], ["Au", "2d", "1/3", "2/3", 0.8294], ["Br", "3e", 0.5, 0, 0], ["Br", "6i", 0.1631, 0.8369, 0.6616]], "relaxed_in": "r²SCAN+rVV10", "starting_structure": "a calculated one from the Alexandria database"}, "ground_state": {"method": "r²SCAN+rVV10", "program": "our DFT code", "energy_above_hull_meV_per_atom": 22, "magnetic_order": "none"}, "notes_on_the_results": {"notes": ["Within 1.5 eV of the Fermi level the density of states, per eV and atom and averaged over about 0.1 eV, is highest (2.33) at −1.25 eV. It stays above half of that from −2.28 to −1.12 eV, which reaches beyond those 1.5 eV. Within 1.5 eV of the Fermi level it is lowest (0.10) at the upper end of that range.", "The remaining notes are on the crystal's structure and ground state.", "In our runs, under 1% of the halogen-rich crystals that began from a measured structure were metals without moments. So the real crystal may distort, split its valences or take moments, and have a gap, though HSE06 seldom opened one in such a metal's own structure."]}, "run_times": {"this_property": ["Our DFT code, r²SCAN+rVV10 single point with density of states (15 atoms, 144 k-points, 700-point k-mesh for the density of states): 48 s on 16 vCPUs (Intel Xeon)."]}}